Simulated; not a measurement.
{"formula": "Pd3Cu4Au2", "space_group": "C2/m", "property": "orbital make-up of the electronic states", "method": {"name": "r²SCAN, with Löwdin's projections of the states", "program": "our DFT code", "known_error": "In our tests on 61 crystals, our DFT code and VASP agreed within 0.05 eV on a centre and 1 point on a share nine times in ten, but another choice of orbitals often changes a share by 10 to 60% of itself, and typically moves a centre by 0.1 eV, or by 0.3 for an early metal's d and 0.7 for a metal's p."}, "notes": ["Our DFT code projects the states on free atoms' orbitals, made orthogonal by Löwdin's method, and our own script averages over energy, so counts and shares are approximate.", "A shell's centre is the mean energy of the middle 80% of its filled states, over all its element's atoms, and its marks are the means around their 10% and 90% points. Its count includes its share of the bonds, so a formally empty shell has one too.", "Energies are from the Fermi level, and states are counted down to −12 eV. A shell may have gaps between its marks, so its centre is a mean and needn't be a level. Weight in a distant band can pull a mark far out, and the centre too.", "Densities of states are of both spins, and are converged to about 5%, except beside narrow peaks and in dips. Those at the Fermi level are averaged over about 0.1 eV, so beside a steep edge they take in its tail.", "These states are calculated without spin–orbit coupling, which would split Au 5d."], "caution": "Some of these results are doubtful; see the notes after them.", "values": {"filled_shells": {"Pd 4d": {"electrons_per_atom": 9.5, "centre_eV": -2.62, "lower_mark_eV": -5.1, "upper_mark_eV": -0.9}, "Cu 3d": {"electrons_per_atom": 9.8, "centre_eV": -2.31, "lower_mark_eV": -4.0, "upper_mark_eV": -1.2}, "Au 5d": {"electrons_per_atom": 9.7, "centre_eV": -4.68, "lower_mark_eV": -5.9, "upper_mark_eV": -1.8}}, "states_at_the_fermi_level_per_eV_per_atom": 0.26, "mean_states_per_eV_per_atom_in_ranges_from_the_fermi_level": {"−1.5 to 0 eV": 1.35, "−0.3 to 0 eV": 0.28, "0 to 0.3 eV": 0.28, "0 to 1.5 eV": 0.29}, "shares_at_the_fermi_level_percent": {"Pd 4d": 32, "Cu 3d": 16, "Au 5d": 5, "the rest": 46}, "states_at_the_fermi_level_per_eV_per_atom_of_its_element": {"Pd 4d": 0.25, "Cu 3d": 0.097, "Au 5d": 0.056}}, "structure": {"cell": {"a": 8.241, "b": 3.927, "c": 8.028, "beta": 103.88}, "sites": [["Pd", "2a", 0, 0, 0], ["Pd", "4i", 0.3359, 0, 0.4363], ["Cu", "4i", 0.0037, 0, 0.3381], ["Cu", "4i", 0.335, 0, 0.1106], ["Au", "4i", 0.3314, 0, 0.7819]], "relaxed_in": "r²SCAN", "starting_structure": "a calculated one from the Alexandria database"}, "ground_state": {"method": "r²SCAN", "program": "our DFT code", "energy_above_hull_meV_per_atom": 12, "magnetic_order": "none"}, "notes_on_the_results": {"notes": ["Within 1.5 eV of the Fermi level the density of states, per eV and atom and averaged over about 0.1 eV, is highest (2.62) at the lower end of that range. Within 1.5 eV of the Fermi level it is lowest (0.24) at the upper end of that range.", "The rest of the states lies in shells that aren't named, such as most elements' outer s, or in no orbital, as between the atoms. At the Fermi level it is so large that the named shells are a poor description. Most metals' empty p shells aren't projected on, so their neighbours' counts and shares take in part of that weight."]}, "run_times": {"this_property": ["Our DFT code, r²SCAN single point with density of states (9 atoms, 500 k-points, 3,249-point k-mesh for the density of states): 55 s on 16 vCPUs (AMD EPYC)."]}}